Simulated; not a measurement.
{"series": "Ions by the loss of H from BH₃₋ₙ(NHMe)ₙ, in the gas", "what_changes": "the number of H ligands that NHMe replaces, n", "about": "These values are gathered from the members' own records, and the series may have further members that aren't given here. A pair of members is compared in the methods that have both. The methods disagree on it if two put it in opposite orders, each by more than any stated margin, and it's otherwise too close to tell if one is within that margin. Signs are counted likewise. A percentage is null where the mean size is within the margin. Agreement between methods doesn't show that they're right.", "quantities": [{"quantity": "the threshold at 0 K of dissociative attachment, with the electron on what is lost, in eV", "methods_and_checks": ["A threshold is the least energy that an electron has to bring for the parts at rest, with no barrier or resonance calculated, and a negative one means that the step gives out energy. Single points in PySCF, in a triple-zeta basis with diffuse functions (quadruple zeta for CCSD(T)), on ωB97X-D3(BJ) structures, with a shared spin–orbit shift and, unless the value is vertical, zero-point energy. A member may never have been made. Each ion has the lowest form that any start reached. Other isomers weren't searched for, and may lie lower. Thresholds of attachment aren't checked against measurements."], "members": [{"member": "e⁻ + BH3 → BH2 + H⁻", "ωB97M-V": 3.76, "PBE0-D3(BJ)": 3.73, "r²SCAN-D4": 3.6, "B2GP-PLYP-D3(BJ)": 3.9, "CCSD(T)": 3.75}, {"member": "e⁻ + BH2(NHMe) → BH(NHMe) + H⁻", "ωB97M-V": 3.81, "PBE0-D3(BJ)": 3.75, "r²SCAN-D4": 3.61, "B2GP-PLYP-D3(BJ)": 3.94, "CCSD(T)": 3.8}, {"member": "e⁻ + BH(NHMe)2 → B(NHMe)2 + H⁻", "ωB97M-V": 3.89, "PBE0-D3(BJ)": 3.8, "r²SCAN-D4": 3.67, "B2GP-PLYP-D3(BJ)": 4.0, "CCSD(T)": 3.87}], "agreement": {"margin": 0.05, "all methods": {"on_each_member's_sign": {"agree": 3, "disagree": 0}, "on_each_pair's_order": {"agree": 1, "disagree": 0, "too_close_to_tell": 2}}, "PBE0-D3(BJ) against ωB97M-V": {"on_each_member's_sign": {"agree": 3, "disagree": 0}, "on_each_pair's_order": {"agree": 1, "disagree": 0, "too_close_to_tell": 2}, "mean_difference": -0.06, "mean_absolute_difference_as_percent_of_the_mean_size": 1.6, "mean_absolute_difference_in_changes_between_members_as_percent_of_their_mean_size": 46.2}, "r²SCAN-D4 against ωB97M-V": {"on_each_member's_sign": {"agree": 3, "disagree": 0}, "on_each_pair's_order": {"agree": 2, "disagree": 0, "too_close_to_tell": 1}, "mean_difference": -0.193, "mean_absolute_difference_as_percent_of_the_mean_size": 5.1, "mean_absolute_difference_in_changes_between_members_as_percent_of_their_mean_size": 46.2}, "B2GP-PLYP-D3(BJ) against ωB97M-V": {"on_each_member's_sign": {"agree": 3, "disagree": 0}, "on_each_pair's_order": {"agree": 2, "disagree": 0, "too_close_to_tell": 1}, "mean_difference": 0.127, "mean_absolute_difference_as_percent_of_the_mean_size": 3.3, "mean_absolute_difference_in_changes_between_members_as_percent_of_their_mean_size": 23.1}, "CCSD(T) against ωB97M-V": {"on_each_member's_sign": {"agree": 3, "disagree": 0}, "on_each_pair's_order": {"agree": 2, "disagree": 0, "too_close_to_tell": 1}, "mean_difference": -0.0133, "mean_absolute_difference_as_percent_of_the_mean_size": 0.3, "mean_absolute_difference_in_changes_between_members_as_percent_of_their_mean_size": 7.7}}}, {"quantity": "the threshold at 0 K of dissociative ionisation, in eV", "methods_and_checks": ["A threshold is the least energy that an electron has to bring for the parts at rest, with no barrier or resonance calculated, and a negative one means that the step gives out energy. Single points in PySCF, in a triple-zeta basis with diffuse functions (quadruple zeta for CCSD(T)), on ωB97X-D3(BJ) structures, with a shared spin–orbit shift and, unless the value is vertical, zero-point energy. A member may never have been made. Each ion has the lowest form that any start reached. Other isomers weren't searched for, and may lie lower. The check that follows covers only the members that are marked as within it. On 16 measured thresholds of dissociative ionisation (of halomethanes, three hydrides and three carbonyls), ωB97M-V is off by a mean of 0.25 eV (2.1%), which passes the limit of 3% that was set beforehand, as do its trends."], "members": [{"member": "e⁻ + BH3 → BH2⁺ + H + 2 e⁻", "ωB97M-V": 12.68, "PBE0-D3(BJ)": 12.74, "r²SCAN-D4": 12.83, "B2GP-PLYP-D3(BJ)": 12.61, "CCSD(T)": 12.69}, {"member": "e⁻ + BH2(NHMe) → BH(NHMe)⁺ + H + 2 e⁻", "ωB97M-V": 11.06, "PBE0-D3(BJ)": 11.09, "r²SCAN-D4": 11.12, "B2GP-PLYP-D3(BJ)": 11.03, "CCSD(T)": 11.15}, {"member": "e⁻ + BH(NHMe)2 → B(NHMe)2⁺ + H + 2 e⁻", "ωB97M-V": 9.87, "PBE0-D3(BJ)": 9.83, "r²SCAN-D4": 9.87, "B2GP-PLYP-D3(BJ)": 9.81, "CCSD(T)": 9.96}], "agreement": {"margin": 0.05, "all methods": {"on_each_member's_sign": {"agree": 3, "disagree": 0}, "on_each_pair's_order": {"agree": 3, "disagree": 0}}, "PBE0-D3(BJ) against ωB97M-V": {"on_each_member's_sign": {"agree": 3, "disagree": 0}, "on_each_pair's_order": {"agree": 3, "disagree": 0}, "mean_difference": 0.0167, "mean_absolute_difference_as_percent_of_the_mean_size": 0.4, "mean_absolute_difference_in_changes_between_members_as_percent_of_their_mean_size": 3.6}, "r²SCAN-D4 against ωB97M-V": {"on_each_member's_sign": {"agree": 3, "disagree": 0}, "on_each_pair's_order": {"agree": 3, "disagree": 0}, "mean_difference": 0.07, "mean_absolute_difference_as_percent_of_the_mean_size": 0.6, "mean_absolute_difference_in_changes_between_members_as_percent_of_their_mean_size": 5.3}, "B2GP-PLYP-D3(BJ) against ωB97M-V": {"on_each_member's_sign": {"agree": 3, "disagree": 0}, "on_each_pair's_order": {"agree": 3, "disagree": 0}, "mean_difference": -0.0533, "mean_absolute_difference_as_percent_of_the_mean_size": 0.5, "mean_absolute_difference_in_changes_between_members_as_percent_of_their_mean_size": 1.4}, "CCSD(T) against ωB97M-V": {"on_each_member's_sign": {"agree": 3, "disagree": 0}, "on_each_pair's_order": {"agree": 3, "disagree": 0}, "mean_difference": 0.0633, "mean_absolute_difference_as_percent_of_the_mean_size": 0.6, "mean_absolute_difference_in_changes_between_members_as_percent_of_their_mean_size": 2.8}}}, {"quantity": "the threshold at 0 K of dissociative attachment, with the electron on what remains, in eV", "methods_and_checks": ["A threshold is the least energy that an electron has to bring for the parts at rest, with no barrier or resonance calculated, and a negative one means that the step gives out energy. Single points in PySCF, in a triple-zeta basis with diffuse functions (quadruple zeta for CCSD(T)), on ωB97X-D3(BJ) structures, with a shared spin–orbit shift and, unless the value is vertical, zero-point energy. A member may never have been made. Each ion has the lowest form that any start reached. Other isomers weren't searched for, and may lie lower. Thresholds of attachment aren't checked against measurements."], "members": [{"member": "e⁻ + BH3 → BH2⁻ + H", "note": "The singlet of BH2⁻ lies too close to its triplet to be sure of its spin.", "ωB97M-V": 4.25, "PBE0-D3(BJ)": 3.91, "r²SCAN-D4": 3.8, "B2GP-PLYP-D3(BJ)": 4.26, "CCSD(T)": 4.22}, {"member": "e⁻ + BH2(NHMe) → BH(NHMe)⁻ + H", "ωB97M-V": 4.57, "PBE0-D3(BJ)": 4.49, "r²SCAN-D4": 4.49, "B2GP-PLYP-D3(BJ)": 4.6, "CCSD(T)": 4.5}, {"member": "e⁻ + BH(NHMe)2 → B(NHMe)2⁻ + H", "ωB97M-V": 4.48, "PBE0-D3(BJ)": 4.37, "r²SCAN-D4": 4.35, "B2GP-PLYP-D3(BJ)": 4.45, "CCSD(T)": 4.37}], "agreement": {"margin": 0.05, "all methods": {"on_each_member's_sign": {"agree": 3, "disagree": 0}, "on_each_pair's_order": {"agree": 3, "disagree": 0}}, "PBE0-D3(BJ) against ωB97M-V": {"on_each_member's_sign": {"agree": 3, "disagree": 0}, "on_each_pair's_order": {"agree": 3, "disagree": 0}, "mean_difference": -0.177, "mean_absolute_difference_as_percent_of_the_mean_size": 4.0, "mean_absolute_difference_in_changes_between_members_as_percent_of_their_mean_size": 81.2}, "r²SCAN-D4 against ωB97M-V": {"on_each_member's_sign": {"agree": 3, "disagree": 0}, "on_each_pair's_order": {"agree": 3, "disagree": 0}, "mean_difference": -0.22, "mean_absolute_difference_as_percent_of_the_mean_size": 5.0, "mean_absolute_difference_in_changes_between_members_as_percent_of_their_mean_size": 115.6}, "B2GP-PLYP-D3(BJ) against ωB97M-V": {"on_each_member's_sign": {"agree": 3, "disagree": 0}, "on_each_pair's_order": {"agree": 3, "disagree": 0}, "mean_difference": 0.00333, "mean_absolute_difference_as_percent_of_the_mean_size": 0.5, "mean_absolute_difference_in_changes_between_members_as_percent_of_their_mean_size": 18.7}, "CCSD(T) against ωB97M-V": {"on_each_member's_sign": {"agree": 3, "disagree": 0}, "on_each_pair's_order": {"agree": 3, "disagree": 0}, "mean_difference": -0.07, "mean_absolute_difference_as_percent_of_the_mean_size": 1.6, "mean_absolute_difference_in_changes_between_members_as_percent_of_their_mean_size": 25.0}}}]}